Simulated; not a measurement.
{"material": "amorphous Al₆₈La₃₂ oxide", "family": "silicate glasses and oxynitrides", "design": {"base": "Al", "second": "La", "second_percent": 32, "third": null, "third_percent": 0, "fourth": null, "fourth_percent": 0, "nitrogen": 0}, "nominal_atomic_percent": {"Al": 27.2, "La": 12.8, "O": 60.0}, "method": "One cell of this glass, which learned potentials quenched from the melt and DFT then relaxed. One cell's values scatter about the glass's. Springs kept the hot anions from pairing. So fast a quench leaves more disorder than a real glass has, and the composition may really crystallise or unmix. VASP then calculated the cells in r²SCAN+rVV10 at one k-point, without spin. A cell counts as relaxed if no force is over 0.15 eV/Å. A learned potential proposes how the ions follow a strain or a field, and directions in which it slides are pinned. That can leave one cell's modulus a fifth too high. The moduli are Voigt's averages, an upper bound. Neighbours are counted within 1.32 times the cation's usual distance to its three nearest anions, and their means are over the cations. The mean bond length averages each kind of bond's median. The formation energy is from the elements' crystals and molecules, whose runs had their own cutoff and k-meshes, with no correction. The electrons' responses are plain r²SCAN's. The spectrum is of independent electrons on a finer mesh, with the empty bands raised by HSE06's shift. Tauc's line is fitted where α is 30,000 to 200,000 per cm, and no gap is given where it ends well below the cells' lowest transitions. The index is at 633 nm, from ε∞ in a finite field, with that spectrum's dispersion.", "check_against_measurements": {"summary": "Against measurements on dense films and bulk glasses of oxides and oxynitrides, this method's mean error, and its root-mean-square error in a change, were: density 1% low and 5% (45 cases); Young's modulus 18% low and 21% (29 cases); index 1% high and 3% (34 cases); dielectric constant κ 3% low and 37% (76 cases); Tauc gap 13% low and 23% (31 cases, and 1 with no value). Over amorphous materials of all sorts, they were 1% high and 2% for 50 bond lengths, and 1% high and 13% for 53 coordination numbers. No formation energy or thermal conductivity was compared.", "properties": {"density": {"bar": "met", "least_change_taken_as_resolved": "12%"}, "Young's modulus": {"bar": "missed, with an error in a change of 21% (23% among films), against a bar of 11% and 64% for predicting no change", "least_change_taken_as_resolved": "26%"}, "refractive index": {"bar": "missed, with an error in a change of 4.1% among films, against a bar of 3.5% and 19% for predicting no change", "least_change_taken_as_resolved": "7%"}, "dielectric constant κ": {"bar": "missed, with an error in a change of 37% (45% among films), against a bar of 15% and 90% for predicting no change", "least_change_taken_as_resolved": "45%"}, "Tauc gap": {"bar": "missed, with an error in a change of 23%, against a bar of 9% and 39% for predicting no change", "least_change_taken_as_resolved": "26%"}, "mean bond length": {"bar": "missed, with an error in a change of 2.7% among films, against a bar of 2% and 22% for predicting no change", "least_change_taken_as_resolved": "4%"}, "mean coordination number": {"bar": "missed, with an error in a change of 13% (15% among films), against a bar of 10% and 69% for predicting no change", "least_change_taken_as_resolved": "17%"}}}, "atoms_in_the_cell": {"Al": 27, "La": 13, "O": 60}, "density_g_per_cm3": 4.309, "youngs_modulus_gpa": 92.504, "mean_coordination": 5.25, "mean_bond_length_angstrom": 2.127, "formation_energy_ev_per_atom": -3.376, "static_dielectric_constant": 13.051, "refractive_index": 1.806, "tauc_gap_ev": 5.622, "bulk_modulus_gpa": 77.959, "shear_modulus_gpa": 35.518, "electronic_dielectric_constant": 3.193, "hse06_gap_between_levels_at_gamma_ev": 4.801, "failures": [], "structure_from_the_learned_potential": {"cubic_cell_side_angstrom": 11.041, "positions_angstrom": {"Al": [[7.934, 10.998, 6.896], [10.556, 10.448, 2.549], [9.465, 2.556, 6.362], [9.071, 4.694, 0.837], [5.421, 9.041, 0.227], [4.162, 10.535, 8.789], [9.927, 5.235, 6.901], [2.172, 5.443, 2.819], [5.192, 6.939, 4.74], [5.536, 3.445, 1.98], [1.281, 5.427, 0.323], [4.662, 9.918, 5.837], [7.447, 6.615, 10.607], [4.369, 6.442, 1.714], [0.84, 8.723, 0.237], [10.403, 6.487, 9.672], [2.796, 4.729, 8.874], [2.575, 5.351, 5.779], [2.964, 10.683, 0.632], [4.207, 2.352, 7.959], [1.193, 0.116, 9.378], [5.681, 0.561, 1.647], [10.357, 9.288, 5.371], [4.925, 5.051, 10.213], [0.202, 6.642, 4.681], [3.567, 1.242, 3.473], [0.881, 2.828, 7.585]], "La": [[0.341, 3.031, 3.757], [8.451, 1.801, 2.212], [6.954, 8.387, 7.947], [1.792, 8.179, 7.689], [2.605, 8.59, 3.549], [8.781, 9.655, 10.975], [6.28, 1.981, 4.96], [8.274, 5.287, 3.96], [7.299, 9.227, 3.953], [6.036, 5.105, 7.248], [0.123, 2.485, 0.03], [7.419, 1.74, 9.693], [1.76, 0.315, 5.946]], "O": [[1.015, 6.777, 3.143], [8.859, 2.607, 4.701], [2.903, 9.349, 5.822], [0.143, 2.058, 6.071], [2.558, 2.125, 7.463], [1.64, 6.893, 5.697], [5.253, 3.012, 6.714], [6.852, 3.627, 3.111], [6.377, 7.213, 6.203], [8.158, 1.672, 7.158], [6.54, 5.445, 9.635], [1.233, 4.258, 1.755], [0.331, 9.943, 4.046], [9.034, 0.786, 10.899], [9.846, 7.7, 4.816], [3.836, 6.393, 3.396], [9.591, 4.023, 2.363], [1.909, 1.326, 3.813], [2.16, 9.282, 1.242], [3.782, 6.115, 9.352], [5.075, 4.914, 0.968], [7.991, 6.024, 1.082], [4.257, 5.839, 5.892], [6.463, 10.39, 0.659], [10.255, 3.661, 7.623], [6.428, 10.568, 6.016], [7.872, 10.408, 8.559], [8.856, 7.303, 9.778], [10.759, 1.152, 2.115], [10.595, 9.153, 1.315], [1.915, 0.756, 10.879], [4.314, 3.705, 9.157], [2.719, 6.131, 1.17], [0.388, 9.659, 9.838], [4.118, 9.96, 10.478], [8.559, 3.261, 11.033], [4.447, 2.68, 3.116], [1.669, 4.252, 10.075], [10.537, 5.129, 5.213], [6.038, 2.111, 0.875], [10.458, 5.159, 10.883], [6.505, 8.09, 10.309], [4.813, 9.367, 7.663], [8.208, 4.981, 6.509], [6.494, 0.5, 3.18], [4.189, 0.482, 4.981], [8.877, 10.122, 5.722], [6.594, 6.781, 3.654], [8.793, 10.387, 2.601], [10.667, 6.421, 7.959], [1.998, 4.599, 7.315], [4.944, 8.731, 4.501], [2.465, 10.538, 8.345], [0.318, 9.491, 6.767], [3.954, 0.232, 1.975], [5.009, 1.009, 8.729], [4.887, 8.052, 1.497], [2.143, 4.488, 4.328], [0.839, 7.11, 10.522], [0.375, 1.596, 8.87]]}}, "structure_relaxed_by_dft": {"cubic_cell_side_angstrom": 11.042, "positions_angstrom": {"Al": [[7.935, 11.003, 6.884], [10.562, 10.438, 2.538], [9.473, 2.558, 6.343], [9.073, 4.693, 0.82], [5.418, 9.037, 0.235], [4.167, 10.538, 8.8], [9.917, 5.238, 6.898], [2.179, 5.436, 2.828], [5.195, 6.944, 4.748], [5.528, 3.441, 1.976], [1.286, 5.43, 0.332], [4.665, 9.923, 5.84], [7.453, 6.613, 10.612], [4.378, 6.44, 1.732], [0.846, 8.717, 0.231], [10.415, 6.489, 9.671], [2.785, 4.734, 8.882], [2.574, 5.344, 5.791], [2.966, 10.685, 0.639], [4.215, 2.356, 7.984], [1.191, 0.116, 9.373], [5.679, 0.551, 1.654], [10.354, 9.288, 5.365], [4.917, 5.059, 10.218], [0.203, 6.634, 4.685], [3.565, 1.239, 3.479], [0.892, 2.843, 7.583]], "La": [[0.348, 3.021, 3.742], [8.439, 1.791, 2.194], [6.957, 8.405, 7.952], [1.789, 8.195, 7.698], [2.612, 8.589, 3.543], [8.777, 9.662, 10.973], [6.274, 1.995, 4.971], [8.273, 5.282, 3.929], [7.296, 9.238, 3.956], [6.036, 5.126, 7.267], [0.127, 2.484, 0.027], [7.415, 1.762, 9.661], [1.758, 0.317, 5.951]], "O": [[1.021, 6.776, 3.149], [8.868, 2.602, 4.68], [2.907, 9.351, 5.819], [0.151, 2.068, 6.063], [2.573, 2.129, 7.462], [1.631, 6.88, 5.716], [5.296, 3.015, 6.769], [6.842, 3.625, 3.112], [6.377, 7.242, 6.198], [8.158, 1.677, 7.13], [6.535, 5.447, 9.644], [1.228, 4.257, 1.763], [0.333, 9.935, 4.039], [9.018, 0.792, 10.89], [9.848, 7.696, 4.819], [3.84, 6.389, 3.413], [9.589, 3.995, 2.332], [1.902, 1.298, 3.806], [2.155, 9.287, 1.246], [3.773, 6.122, 9.347], [5.075, 4.912, 0.973], [7.998, 6.024, 1.09], [4.257, 5.841, 5.902], [6.466, 10.375, 0.683], [10.254, 3.661, 7.609], [6.426, 10.577, 6.013], [7.87, 10.428, 8.556], [8.864, 7.303, 9.785], [10.755, 1.143, 2.1], [10.594, 9.147, 1.299], [1.909, 0.749, 10.879], [4.304, 3.707, 9.179], [2.729, 6.118, 1.18], [0.406, 9.648, 9.827], [4.122, 9.963, 10.485], [8.555, 3.282, 10.989], [4.439, 2.678, 3.111], [1.663, 4.249, 10.082], [10.53, 5.12, 5.209], [6.045, 2.102, 0.882], [10.469, 5.171, 10.895], [6.512, 8.088, 10.326], [4.813, 9.381, 7.66], [8.196, 4.983, 6.507], [6.493, 0.504, 3.189], [4.186, 0.488, 4.994], [8.867, 10.112, 5.714], [6.592, 6.772, 3.652], [8.797, 10.371, 2.591], [10.673, 6.42, 7.955], [1.991, 4.588, 7.323], [4.944, 8.736, 4.502], [2.473, 10.543, 8.344], [0.306, 9.512, 6.767], [3.955, 0.229, 1.985], [5.017, 1.012, 8.755], [4.864, 8.057, 1.502], [2.14, 4.487, 4.339], [0.861, 7.106, 10.513], [0.384, 1.599, 8.861]]}}, "run_times": ["melt and quench on the learned potential PET-MAD-S 1.6 (with VASP's single points, to correct its pressure), 6 runs (100 atoms): 5,394 to 8,168 s each on 4 vCPUs (AMD EPYC).", "r²SCAN+rVV10 relaxation in VASP, 6 runs (100 atoms): 460 to 786 s each on 16 vCPUs (AMD EPYC).", "r²SCAN response to a field in VASP, 4 runs (100 atoms): 2,182 to 2,895 s each on 16 vCPUs (AMD EPYC).", "r²SCAN+rVV10 force constants in VASP, 4 runs (100 atoms): 723 to 911 s each on 16 vCPUs (AMD EPYC).", "r²SCAN+rVV10 elastic constants in VASP, 5 runs (100 atoms): 941 to 4,863 s each on 16 vCPUs (AMD EPYC, Intel Xeon).", "HSE06 levels in VASP, 4 runs (100 atoms): 253 to 362 s each on 16 vCPUs (AMD EPYC).", "r²SCAN optical spectrum in VASP, 4 runs (100 atoms): 766 to 874 s each on 16 vCPUs (AMD EPYC, Intel Xeon).", "r²SCAN+rVV10 elastic constants in VASP, with no result: 1,528 s on 16 vCPUs (AMD EPYC)."]}